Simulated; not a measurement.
{"formula": "ScAu5", "space_group": "Cmmm", "property": "electric field gradients and quadrupole couplings", "method": {"name": "r²SCAN", "program": "dft", "known_error": "These runs use's own PAW data, which differ from the ground state's."}, "notes": ["The gradients are for atoms at rest. Vzz is the tensor's principal value of largest size. A coupling is the size of eQVzz/h, for the isotope's tabulated quadrupole moment Q (Stone, IAEA, INDC(NDS)-0833, 2021). A site's number counts its element's sites in the structure's order.", "Spin–orbit coupling is left out, which can move the gradients at and beside Au. In our tests it moved some heavy elements' by next to nothing, and Bi's in Bi₂Se₃ by over half."], "caution": "Some of these results are doubtful; see the notes after them.", "structure": {"cell": {"a": 4.257, "b": 12.351, "c": 4.08}, "sites": [["Sc", "2a", 0, 0, 0], ["Au", "2c", 0.5, 0, 0.5], ["Au", "4i", 0, 0.3374, 0], ["Au", "4j", 0, 0.1649, 0.5]], "relaxed_in": "r²SCAN", "starting_structure": "a calculated one from the Alexandria database"}, "values": {"sites": {"Sc": {"Vzz_1e21_V_per_m2": -0.27, "asymmetry": 0.55, "isotope": "45Sc", "quadrupole_coupling_size_MHz": 1.42, "highest_NQR_line_MHz": 0.294}, "Au1": {"Vzz_1e21_V_per_m2": 9.77, "asymmetry": 0.72, "Vzz_axis": "along a", "isotope": "197Au", "quadrupole_coupling_size_MHz": 129, "highest_NQR_line_MHz": 69.9}, "Au2": {"Vzz_1e21_V_per_m2": 5.79, "asymmetry": 0.02, "Vzz_axis": "along a", "isotope": "197Au", "quadrupole_coupling_size_MHz": 76.6, "highest_NQR_line_MHz": 38.3}, "Au3": {"Vzz_1e21_V_per_m2": -4.96, "asymmetry": 0.07, "Vzz_axis": "along a", "isotope": "197Au", "quadrupole_coupling_size_MHz": 65.6, "highest_NQR_line_MHz": 32.8}}}, "ground_state": {"method": "r²SCAN", "program": "dft", "energy_above_hull_meV_per_atom": 71, "magnetic_order": "none"}, "notes_on_the_results": {"notes": ["At Au2, a coarser mesh of k-points changes the gradient by 6%.", "At Au3, a coarser mesh of k-points changes the gradient by 6%.", "By Löwdin's projections in the DFT code, Au1's d orbitals hold 9.68 electrons, and dxy + dx²−y² − (dxz + dyz)/2 − dz² is +0.01, with z along the axis of Vzz; Au2's d orbitals hold 9.72 electrons, and dxy + dx²−y² − (dxz + dyz)/2 − dz² is +0.01, with z along the axis of Vzz; Au3's d orbitals hold 9.71 electrons, and dxy + dx²−y² − (dxz + dyz)/2 − dz² is −0.03, with z along the axis of Vzz. These counts move charge from anions to cations, so they compare only between sites with like neighbours, and to about 0.03 electron. A positive imbalance makes Vzz more positive, but uneven p orbitals, which aren't counted, often outweigh it.", "The gradient at Au1, Au2 and Au3 is less sure than the known error says. Those of linear gold(I) were 11 to 38% too small, and those of square-planar gold(III) up to 1.9 mm/s off, most of all where the measured one is near zero.", "At Sc, a coarser mesh of k-points may change the gradient by up to a quarter, or by 0.04 × 10²¹ V/m² where it is small.", "The remaining notes are on the crystal's structure and ground state.", "Another structure of this formula, one from Alexandria in space group C2/m, lies 7 meV per atom below the crystal."]}, "run_times": {"this_property": ["r²SCAN single point with electric field gradients (6 atoms, 3,900 k-points): 2.2 min on 4 vCPUs (Intel Xeon).", "r²SCAN single point with electric field gradients on a coarser k-mesh as a check (6 atoms, 1,728 k-points): 24 s on 4 vCPUs (Intel Xeon).", "r²SCAN single point (6 atoms, 768 k-points): 29 s on 4 vCPUs (Intel Xeon).", "Together these used 12 vCPU-minutes."]}}